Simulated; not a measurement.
{"formula": "La3Sn2", "space_group": "P4/mbm", "property": "plasma frequency and Fermi velocity", "method": {"name": "r²SCAN", "program": "The DFT code and BoltzTraP2 26.3.1", "known_error": "In our tests on 28 metals, its plasma frequencies missed the measured ones by 13% in the median and were mostly too high, most of all in the magnets Fe and FeSn, at 1.7 and 2.6 times the measured."}, "notes": ["BoltzTraP2 interpolated the bands from 720 irreducible k-points. The sums over the Fermi surface are at 300 K, without spin–orbit coupling. The plasma frequency is Drude's, unscreened. All electrons are taken to have one mean free path λ, which isn't calculated. Correlations that make electrons heavier are left out.", "These are the figures of the magnetic order that is given, and can change much with that order.", "The remaining notes are on the crystal's structure and ground state.", "r²SCAN can give a metal moments that are too large, or that the real one lacks, and can choose the wrong order."], "caution": "Some of these results are doubtful; see the notes after them.", "values": {"plasma_frequency_eV": 1.27, "rms_fermi_velocity_1e5_m_per_s": 2.21, "resistivity_times_mean_free_path_1e-16_ohm_m2": 77.0, "lowest_plasma_frequency_eV": 1.15, "highest_plasma_frequency_eV": 1.32, "resistivity_times_mean_free_path_along_best_axis_1e-16_ohm_m2": 74.6, "resistivity_times_mean_free_path_along_worst_axis_1e-16_ohm_m2": 82.4, "spin_polarisation_of_current_percent": 31}, "structure": {"cell": {"a": 8.524, "c": 4.644}, "sites": [["La", "2a", 0, 0, 0], ["La", "4h", 0.1717, 0.6717, 0.5], ["Sn", "4g", 0.3755, 0.8755, 0]], "relaxed_in": "r²SCAN", "starting_structure": "a calculated one from the Alexandria database"}, "ground_state": {"method": "r²SCAN", "program": "dft", "energy_above_hull_meV_per_atom": 42, "magnetic_order": "ferromagnetic"}, "notes_on_the_results": {"notes": ["Those differ slightly, which adds to the error of any difference between the runs, and can by itself fail a check.", "The plasma frequency is 1.32 eV in the ab plane and 1.15 along c, with a root mean square of 1.27.", "The resistivity times λ is 74.6 × 10⁻¹⁶ Ω m² in the ab plane and 82.4 along c, with a harmonic mean of 77.0.", "The mean plasma frequency is 1.03 eV for the majority spin and 0.74 eV for the minority spin, which add in squares. In these sums the two spins have 0.25 and 0.17 states per eV and atom, with root-mean-square velocities of 2.34 and 2.02 × 10⁵ m/s. With one relaxation time, the current's spin polarisation is 31%, in favour of the majority spin.", "The remaining notes are on the crystal's structure and ground state.", "In its magnetic order, a distortion strains the crystal by up to 0.4% and shifts atoms by up to 0.03 Å, which is averaged out in the structure that is given."]}, "run_times": {"this_property": ["r²SCAN single point with band energies, 8 runs (10 atoms, 270 k-points, spin-polarised): from 43 s (bands at 52 k-points) to 2.6 min (bands at 720 k-points) on 16 vCPUs (AMD EPYC), summing to 13 min.", "r²SCAN single point with band energies, 7 runs (10 atoms, 270 k-points, spin-polarised): from 2.6 min (bands at 52 k-points) to 7.2 min (bands at 125 k-points) on 16 vCPUs (AMD EPYC), summing to 37 min.", "r²SCAN single point with band energies, 4 runs (10 atoms, 270 k-points, spin-polarised): from 4.5 min (bands at 320 k-points) to 6.1 min (bands at 720 k-points) on 32 vCPUs (AMD EPYC), summing to 20 min.", "BoltzTraP2, band interpolation and Boltzmann transport, 4 runs (10 atoms, 18 bands): from 4 s (125 irreducible k-points) to 6 s (720 irreducible k-points) on 4 vCPUs (Intel Xeon), summing to 22 s.", "Together these used 24 vCPU-hours."]}}